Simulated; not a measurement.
{"formula": "Ti6ZnIn5", "space_group": "Cmmm", "property": "a calculation that gave no result", "of": {"calculation": "magnetocrystalline anisotropy", "settings": {"functional": "r2SCAN", "self-consistent": false}}, "method": {"name": "magnetocrystalline anisotropy, for the crystal as relaxed in r²SCAN", "program": "dft"}, "notes": ["The remaining notes are on the crystal's structure and ground state.", "r²SCAN can give a metal moments that are too large, or that the real one lacks, and can choose the wrong order."], "caution": "The crystal's structure or ground state is in some doubt; see the notes after the results.", "structure": {"cell": {"a": 4.167, "b": 12.512, "c": 8.569}, "sites": [["Ti", "4k", 0, 0, 0.2435], ["Ti", "8n", 0, 0.3357, 0.244], ["Zn", "2b", 0.5, 0, 0], ["In", "2c", 0.5, 0, 0.5], ["In", "4i", 0, 0.1612, 0], ["In", "4j", 0, 0.167, 0.5]], "relaxed_in": "r²SCAN", "starting_structure": "a calculated one from the Alexandria database"}, "ground_state": {"method": "r²SCAN", "program": "dft", "energy_above_hull_meV_per_atom": 6, "magnetic_order": "ferrimagnetic", "kind_of_order_is_decided_in_this_method": false}, "notes_on_the_results": {"notes": ["The anisotropy is not settled, since the spins' response to spin–orbit coupling could not be solved.", "The remaining notes are on the crystal's structure and ground state.", "The magnetic order is undecided, since the lowest states are too close to rank with confidence.", "In its magnetic order, a distortion shifts atoms by up to 0.01 Å, which is averaged out in the structure that is given."]}, "run_times": {"this_calculation": ["r²SCAN single point with force-theorem magnetic anisotropy, stopped by an error (12 atoms, 162 k-points, spin-polarised): 2.0 min on 16 vCPUs (AMD EPYC)."]}}